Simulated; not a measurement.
{"formula": "Dy2Co3Ge5", "space_group": "C2/c", "property": "plasma frequency and Fermi velocity", "method": {"name": "r²SCAN", "program": "Our DFT code and BoltzTraP2 26.3.1", "known_error": "In our tests on 28 metals, its plasma frequencies missed the measured ones by 13% in the median and were mostly too high, most of all in the magnets Fe and FeSn, at 1.7 and 2.6 times the measured."}, "notes": ["BoltzTraP2 interpolated the bands from 1455 irreducible k-points. The sums over the Fermi surface are at 300 K, without spin–orbit coupling. The plasma frequency is Drude's, unscreened. All electrons are taken to have one mean free path λ, which isn't calculated. Correlations that make electrons heavier are left out.", "These are the figures of the magnetic order that is given, and can change much with that order.", "The remaining notes are on the crystal's structure and ground state.", "Dy is calculated as trivalent, with its 4f electrons held in the core, so their moment and levels are left out. Its PAW file is pslibrary's, regenerated with an added f projector that was set by agreement with VASP.", "r²SCAN can give a metal moments that are too large, or that the real one lacks, and can choose the wrong order."], "structure": {"cell": {"a": 11.025, "b": 11.672, "c": 5.729, "beta": 119.84}, "sites": [["Dy", "8f", 0.2344, 0.1371, 0.233], ["Co", "4e", 0, 0.5039, 0.25], ["Co", "8f", 0.1022, 0.1394, 0.6169], ["Ge", "4e", 0, 0.0066, 0.25], ["Ge", "4e", 0, 0.2688, 0.25], ["Ge", "4e", 0, 0.7208, 0.25], ["Ge", "8f", 0.1656, 0.406, 0.1698]], "relaxed_in": "r²SCAN", "starting_structure": "a calculated one from the Materials Project"}, "values": {"plasma_frequency_eV": 2.4, "rms_fermi_velocity_1e5_m_per_s": 2.79, "resistivity_times_mean_free_path_1e-16_ohm_m2": 26.8, "lowest_plasma_frequency_eV": 2.31, "highest_plasma_frequency_eV": 2.45, "resistivity_times_mean_free_path_along_best_axis_1e-16_ohm_m2": 26.1, "resistivity_times_mean_free_path_along_worst_axis_1e-16_ohm_m2": 27.3, "spin_polarisation_of_current_percent": 33}, "ground_state": {"method": "r²SCAN", "program": "our DFT code", "energy_above_hull_meV_per_atom": 0, "magnetic_order_without_4f_moments": "ferromagnetic"}, "notes_on_the_results": {"notes": ["The plasma frequency is 2.45 eV along [10−1], 2.43 along b and 2.31 at 20° from the normal to the ab plane, with a root mean square of 2.40.", "The resistivity times λ is 26.1 × 10⁻¹⁶ Ω m² along b, 27.0 along a and 27.3 normal to the ab plane, with a harmonic mean of 26.8.", "The mean plasma frequency is 1.95 eV for the majority spin and 1.39 eV for the minority spin, which add in squares. In these sums the two spins have 0.21 and 0.24 states per eV and atom, with root-mean-square velocities of 3.32 and 2.23 × 10⁵ m/s. With one relaxation time, the current's spin polarisation is 33%, in favour of the majority spin."]}, "run_times": {"this_property": ["Our DFT code, r²SCAN single point with band energies, 11 runs (20 atoms, 384 k-points, spin-polarised): from 91 s (bands at 73 k-points) to 3.6 min (bands at 320 k-points) on 16 vCPUs, summing to 29 min.", "BoltzTraP2, band interpolation and Boltzmann transport, 4 runs (20 atoms, 14 bands): from 4 s (73 irreducible k-points) to 12 s (1,455 irreducible k-points) on 4 vCPUs (AMD EPYC), summing to 24 s.", "Together these used 7.7 vCPU-hours."]}}